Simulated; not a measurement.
{"formula": "IrS4", "space_group": "P2_1/c", "property": "phonon spectrum", "method": {"name": "harmonic phonons by finite displacements in r²SCAN+rVV10", "program": "The DFT code for the forces and phonopy 4.13 for the interpolation, with our own scripts for the force constants and sums", "known_error": "In our tests on crystals that r²SCAN makes metals without moments, the entropy at 298 K was typically 2% from the measured one and at worst 13% too low (13 crystals), the highest optical frequency at Γ, without any longitudinal shift, typically 4% and at worst 14% (14), and the zone's boundary wasn't tested."}, "notes": ["The force constants are from frozen waves at 8 distinct wavevectors, on a superlattice that is at least 9 Å across. The softest waves were calculated again with more k-points.", "The electrons are smeared by 0.15 eV, which weakens any anomaly that comes from the Fermi surface.", "The sums over the modes are given whether or not the crystal survives to each temperature, and leave out anharmonicity, thermal expansion and the electrons' part.", "The k-points can move a metal's low modes far: in our tests a denser mesh raised one by half in one metal, and made a large imaginary one real in another.", "An instability that the Fermi surface causes between the calculated wavevectors could be missed, as could a weak one to a uniform strain.", "The Debye temperature is that of a Debye spectrum with the same mean frequency, and can lie far from the usual one, which rests on the sound waves.", "The dispersion's lines are in the reciprocal axes of the conventional cell, and run from Γ up to the wave that doubles the primitive cell. A point with * is interpolated, which is least sure for the lowest branches, and can make a real mode imaginary. On a superlattice under 10 Å across, a low mode with * can be off by half or more, as one was in our test of HfVGe.", "Wavevectors q are in the reciprocal axes of the conventional cell.", "The values leave out spin–orbit coupling."], "caution": "Some of these results are doubtful; see the notes after them.", "structure": {"cell": {"a": 7.002, "b": 4.664, "c": 6.499, "beta": 118.69}, "sites": [["Ir", "2a", 0, 0, 0], ["S", "4e", 0.1947, 0.171, 0.8129], ["S", "4e", 0.2854, 0.6764, 0.1893]], "relaxed_in": "r²SCAN+rVV10", "starting_structure": "a calculated one from the Alexandria database"}, "values": {"has_imaginary_modes": false, "highest_frequency_cm-1": 503, "optical_frequencies_at_gamma_cm-1": [94, 124, 149, 150, 154, 172, 173, 190, 190, 238, 244, 255, 260, 264, 266, 281, 316, 317, 318, 334, 340, 343, 393, 463, 479, 498, 501], "frequencies_at_zone_boundary_cm-1": {"q = (1/2, 0, 0)": [14, 22, 42, 90, 122, 149, 153, 157, 177, 179, 192, 193, 234, 237, 254, 259, 264, 266, 288, 309, 311, 313, 326, 339, 340, 393, 466, 476, 497, 503], "q = (0, 0, 1/2)": [52, 52, 83, 83, 116, 116, 159, 159, 164, 164, 218, 218, 241, 241, 249, 249, 265, 265, 295, 295, 309, 309, 338, 338, 359, 359, 486, 486, 490, 490], "q = (1/2, 0, 1/2)": [55, 55, 85, 85, 115, 115, 157, 157, 159, 159, 217, 217, 240, 240, 247, 247, 267, 267, 293, 293, 318, 318, 340, 340, 360, 360, 485, 485, 491, 491], "q = (1/2, 1/2, 0)": [67, 67, 94, 94, 126, 126, 159, 159, 175, 175, 222, 222, 230, 230, 248, 248, 267, 267, 294, 294, 313, 313, 334, 334, 366, 366, 467, 467, 487, 487], "q = (0, 1/2, 1/2)": [75, 75, 94, 94, 142, 142, 157, 157, 171, 171, 210, 210, 246, 246, 246, 246, 266, 266, 297, 297, 310, 310, 326, 326, 371, 371, 468, 468, 489, 489], "q = (0, 1/2, 0)": [77, 77, 97, 97, 127, 127, 156, 156, 169, 169, 221, 221, 229, 229, 246, 246, 263, 263, 289, 289, 314, 314, 335, 335, 367, 367, 468, 468, 488, 488], "q = (1/2, 1/2, 1/2)": [77, 77, 95, 95, 142, 142, 152, 152, 170, 170, 205, 205, 244, 244, 247, 247, 266, 266, 291, 291, 317, 317, 322, 322, 372, 372, 468, 468, 490, 490]}, "dispersion_cm-1": {"(ζ, 0, 0)": {"ζ = 0": [0, 0, 0, 94, 124, 149, 150, 154, 172, 173, 190, 190, 238, 244, 255, 260, 264, 265, 281, 316, 317, 318, 334, 340, 343, 393, 463, 479, 498, 501], "ζ = 1/4*": [12, 16, 31, 92, 123, 149, 152, 155, 175, 175, 191, 191, 236, 241, 254, 261, 264, 264, 284, 313, 314, 315, 330, 340, 341, 393, 464, 478, 498, 502], "ζ = 1/2": [14, 22, 42, 90, 122, 149, 153, 157, 177, 179, 192, 193, 234, 237, 254, 259, 264, 266, 288, 309, 311, 313, 326, 339, 340, 393, 466, 476, 497, 503]}, "(0, ζ, 0)": {"ζ = 0": [0, 0, 0, 94, 124, 149, 150, 154, 172, 173, 190, 190, 238, 244, 255, 260, 264, 265, 281, 316, 317, 318, 334, 340, 343, 393, 463, 479, 498, 501], "ζ = 1/4*": [38, 57, 76, 93, 126, 144, 151, 156, 166, 171, 206, 211, 232, 236, 250, 254, 261, 263, 286, 302, 314, 330, 330, 332, 342, 391, 471, 474, 488, 495], "ζ = 1/2": [77, 77, 97, 97, 127, 127, 156, 156, 169, 169, 221, 221, 229, 229, 246, 246, 263, 263, 289, 289, 314, 314, 335, 335, 367, 367, 468, 468, 488, 488]}, "(0, 0, ζ)": {"ζ = 0": [0, 0, 0, 94, 124, 149, 150, 154, 172, 173, 190, 190, 238, 244, 255, 260, 264, 265, 281, 316, 317, 318, 334, 340, 343, 393, 463, 479, 498, 501], "ζ = 1/4*": [21, 43, 64, 81, 112, 145, 154, 159, 164, 167, 202, 208, 239, 246, 249, 255, 264, 265, 286, 306, 314, 318, 335, 340, 344, 382, 471, 482, 495, 499], "ζ = 1/2": [52, 52, 83, 83, 116, 116, 159, 159, 164, 164, 218, 218, 241, 241, 249, 249, 265, 265, 295, 295, 309, 309, 338, 338, 359, 359, 486, 486, 490, 490]}}, "density_of_states": {"bin_width_cm-1": 40, "percent_of_modes": [1, 7, 7, 12, 8, 11, 15, 12, 10, 4, 0, 5, 8]}, "mean_frequency_cm-1": 255, "mean_frequency_by_element_cm-1": {"Ir": 136, "S": 285}, "debye_temperature_of_the_mean_frequency_K": 490, "widest_gap_cm-1": 70, "branch_groups": [{"branches": 10, "range_cm-1": [0, 179], "kinetic_energy_percent": {"S": 53, "Ir": 47}}, {"branches": 8, "range_cm-1": [190, 268], "kinetic_energy_percent": {"S": 89, "Ir": 11}}, {"branches": 8, "range_cm-1": [281, 393], "kinetic_energy_percent": {"S": 95}}, {"branches": 4, "range_cm-1": [463, 503], "kinetic_energy_percent": {"S": 100}}], "zero_point_energy_meV_per_atom": 47.5, "vibrational_free_energy_meV_per_atom": {"50 K": 47, "100 K": 45, "200 K": 32, "298 K": 10, "600 K": -97, "1000 K": -296}, "vibrational_entropy_J_per_K_mol_atoms": {"50 K": 2.2, "100 K": 7.0, "200 K": 17.3, "298 K": 25.3, "600 K": 41.5, "1000 K": 53.9}, "isochoric_heat_capacity_J_per_K_mol_atoms": {"50 K": 4.0, "100 K": 10.7, "200 K": 18.6, "298 K": 21.6, "600 K": 24.0, "1000 K": 24.6}, "isochoric_specific_heat_at_298_K_J_per_g_K": 0.337, "mean_on_site_force_constant_N_per_m": {"Ir": 279, "S": 179}, "rms_displacement_along_one_axis_at_298_K_Å": {"Ir": 0.084, "S": 0.095}, "rms_displacement_along_one_axis_at_0_K_Å": {"Ir": 0.031, "S": 0.049}, "rms_displacement_by_axis_at_298_K_Å": {"Ir": {"a": 0.092, "b": 0.072, "c": 0.073}, "S": {"a": 0.097, "b": 0.085, "c": 0.096}}}, "ground_state": {"method": "r²SCAN+rVV10", "program": "dft", "energy_above_hull_meV_per_atom": 57, "magnetic_order": "none"}, "notes_on_the_results": {"notes": ["The zone's boundary is listed only where a wave doubles the cell. The softest mode there has 65% of its kinetic energy on Ir and 35% on S, and moves the atoms mostly along c.", "The displacements are rough, since they rest on long waves that slide layers, chains or molecules past one another.", "The remaining notes are on the crystal's structure and ground state.", "The crystal's relaxation moved far from the starting structure."]}, "run_times": {"this_property": ["r²SCAN+rVV10 single point, 88 runs: from 10 s (10 atoms, 384 k-points) to 49 s (20 atoms, 384 k-points) on 16 vCPUs (AMD EPYC), summing to 35 min.", "phonopy, phonon spectrum and thermal properties from given force constants (10 atoms): 1 s on 4 vCPUs (AMD EPYC).", "phonopy, phonon density of states from given force constants (10 atoms): 1 s on 4 vCPUs (AMD EPYC).", "phonopy, phonon dispersion from given force constants (10 atoms): 1 s on 4 vCPUs (AMD EPYC).", "Together these used 9.4 vCPU-hours."]}}